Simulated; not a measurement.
{"formula": "SrSbO3", "space_group": "P2_1/c", "property": "band gap under pressure", "method": {"name": "r²SCAN, from cells of slightly less and more volume with the shape and atoms relaxed, at 0 K", "program": "dft", "known_error": "In our tests of r²SCAN on nine mostly stiff crystals without moments, the gap's dE/d ln V was on average 1.0 eV from the measured one and its dE/dP 7 meV per GPa, though a soft crystal's error per GPa can be many times that."}, "notes": ["The slopes leave out spin–orbit coupling, which can change them.", "The remaining notes are on the crystal's structure and ground state.", "The gap in r²SCAN is typically 20 to 30% too narrow, by our tests."], "caution": "Some of these results are doubtful; see the notes after them.", "structure": {"cell": {"a": 5.834, "b": 5.922, "c": 10.116, "beta": 125.02}, "sites": [["Sr", "4e", 0.2402, 0.0406, 0.7499], ["Sb", "2a", 0, 0, 0], ["Sb", "2d", 0.5, 0, 0.5], ["O", "4e", 0.1436, 0.2249, 0.4526], ["O", "4e", 0.2321, 0.6957, 0.4571], ["O", "4e", 0.3188, 0.0269, 0.2338]], "relaxed_in": "r²SCAN", "starting_structure": "a guess, made by putting other elements into another crystal's structure, and relaxing or resizing it with learned potentials"}, "values": {"gap_slope_with_pressure_meV_per_GPa": 0.8, "gap_slope_with_log_volume_eV": -0.1, "least_direct_gap_slope_with_log_volume_eV": -0.07, "hydrostatic_bulk_modulus_GPa": 139}, "ground_state": {"method": "r²SCAN", "program": "dft", "energy_above_hull_meV_per_atom": 128, "band_gap_eV": 1.47, "band_gap_with_spin_orbit_eV": 1.44, "magnetic_order": "none"}, "notes_on_the_results": {"notes": ["With 2% less and more volume (steps of 0.02 in ln V), and the shape and atoms relaxed, the pressure changes by +2.90 and −2.65 GPa, which is a bulk modulus of 139 GPa. Each 1% of volume changes a by 0.31%, b by 0.34% and c by 0.33%, and the angles too.", "The r²SCAN gap changes by +2 meV when squeezed and by −3 meV when stretched, so dE/d ln V is −0.10 eV and dE/dP is 0.8 meV per GPa.", "The least direct gap changes by 0 meV when squeezed and by −3 meV when stretched, so its dE/d ln V is −0.07 eV and its dE/dP is 0.5 meV per GPa. The two sides differ, so that slope is rough.", "A slope of under 1 eV in the volume is within the method's error, so even its sign is unsure."]}, "run_times": {"this_property": ["r²SCAN relaxation in a fixed cell, 7 runs (20 atoms, 150 k-points): from 16 s (1 step) to 55 s (5 steps) on 16 vCPUs, summing to 4.1 min.", "r²SCAN single point with band energies, 3 runs (20 atoms, 36 k-points, bands at 60 k-points): 11 to 31 s each on 16 vCPUs (Intel Xeon), summing to 56 s.", "Together these used 81 vCPU-minutes."]}}